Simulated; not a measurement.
{"formula": "PbPdF5", "space_group": "C2/c", "property": "electric field gradients and quadrupole couplings", "method": {"name": "r²SCAN", "program": "dft", "known_error": "In our tests on 74 crystals, none a known magnet or with a U, 83 quadrupole couplings lay typically 10% from the measured ones, but small ones can be far off, and in four salts with nearly degenerate d orbitals Fe's Mössbauer splittings were mostly 1.6 to 3 times too large."}, "notes": ["The gradients are for atoms at rest. Vzz is the tensor's principal value of largest size. A site's number counts its element's sites in the structure's order.", "Spin–orbit coupling is left out, which can move the gradients at and beside Pb. In our tests it moved some heavy elements' by next to nothing, and Bi's in Bi₂Se₃ by over half.", "We haven't compared a gradient at Pb with measurement, so the known error doesn't cover it.", "The gradients are those of the magnetic state, whose order, uneven filling of the orbitals or slight distortion can give a site a gradient or an asymmetry that the structure's symmetry forbids. Where it makes a site's atoms differ, the largest is given.", "The remaining notes are on the crystal's structure and ground state.", "r²SCAN can choose the wrong magnetic order, or give one to a crystal that really has none."], "caution": "Some of these results are doubtful; see the notes after them.", "values": {"sites": {"Pb": {"Vzz_1e21_V_per_m2": -3.34, "asymmetry": 0.81}, "Pd": {"Vzz_1e21_V_per_m2": null}, "F1": {"Vzz_1e21_V_per_m2": 15.5, "asymmetry": 0.57, "Vzz_axis": "along c (towards a neighbouring Pd)"}, "F2": {"Vzz_1e21_V_per_m2": 15.2, "asymmetry": 0.29, "Vzz_axis": "towards a neighbouring Pd"}, "F3": {"Vzz_1e21_V_per_m2": 18.4, "asymmetry": 0.26, "Vzz_axis": "towards a neighbouring Pd"}}}, "structure": {"cell": {"a": 8.591, "b": 5.899, "c": 8.674, "beta": 111.57}, "sites": [["Pb", "4e", 0, 0.483, 0.25], ["Pd", "4a", 0, 0, 0], ["F", "4e", 0, 0.0625, 0.25], ["F", "8f", 0.1, 0.3039, 1.0328], ["F", "8f", 0.21, 0.1501, 0.624]], "relaxed_in": "r²SCAN", "starting_structure": "a calculated one from the Alexandria database"}, "ground_state": {"method": "r²SCAN", "program": "dft", "energy_above_hull_meV_per_atom": 15, "magnetic_order": "antiferromagnetic"}, "notes_on_the_results": {"notes": ["In 10²¹ V/m², Vzz comes out as −10.1 (asymmetry 0.11) at Pd. That isn't given as a value, since it's what is left of large parts that cancel, on which our codes have disagreed.", "By Löwdin's projections, F1's p orbital along the axis of Vzz holds 1.73 electrons, and the two across it 1.93 each on average; F2's p orbital along the axis of Vzz holds 1.72 electrons, and the two across it 1.93 each on average; F3's p orbital along the axis of Vzz holds 1.68 electrons, and the two across it 1.95 each on average. These counts move charge from anions to cations, so they compare only between sites with like neighbours, and to about 0.03 electron. In our tests such counts followed large changes of a gradient, but not always those of about 10%.", "Where the asymmetry is near 1, Vzz's sign and axis say little.", "The remaining notes are on the crystal's structure and ground state.", "The crystal's relaxation moved far from the starting structure.", "Without a U, the gap in r²SCAN of a compound with moments on an open d shell can be several times too narrow."]}, "run_times": {"this_property": ["r²SCAN single point with electric field gradients (14 atoms, 192 k-points, spin-polarised): 41 s on 16 vCPUs (Intel Xeon).", "r²SCAN single point (14 atoms, 192 k-points, spin-polarised): 41 s on 16 vCPUs (Intel Xeon).", "Together these used 22 vCPU-minutes."]}}